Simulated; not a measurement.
{"formula": "Cs4PaO5", "space_group": "I4", "property": "band gap", "method": {"name": "HSE06, without phonons or spin–orbit coupling", "program": "The DFT code, with its own PAW data", "known_error": "We have no test on such magnets, and in our tests on 44 magnetic insulators of 3d metals HSE06 missed the measured gap by 0.7 eV on average."}, "notes": ["Spin–orbit coupling, which is left out, may narrow this gap, as it does those of UO₃'s forms by 0.4 to 1.0 eV (Wei et al., 2025).", "Without it, HSE06's gaps for four of those are 0.3 to 1.3 eV wider than the measured ones.", "HSE06 with spin–orbit coupling isn't set up here for magnets.", "The remaining notes are on the crystal's structure and ground state.", "Few compounds of Pa have been made, so a missing competing phase is likelier than usual.", "The ground state's two gaps alone don't show whether spin–orbit coupling has inverted the bands.", "Without a U, r²SCAN+rVV10 can turn an insulating oxide or halide with moments into a metal.", "r²SCAN+rVV10 can give a metal moments that are too large, or that the real one lacks, and can choose the wrong order."], "caution": "The crystal's structure or ground state is in some doubt; see the notes after the results.", "values": {"band_gap_eV": 0.62, "gap_type": null, "least_direct_gap_eV": null, "band_gap_with_spin_orbit_eV": null, "sizes_of_the_largest_moments_within_atomic_spheres_μB": {"O": 0.32}}, "structure": {"cell": {"a": 9.022, "c": 5.859}, "sites": [["Cs", "8c", 0.0919, 0.3046, 0], ["Pa", "2a", 0, 0, 0.4731], ["O", "2a", 0, 0, 0.1108], ["O", "8c", 0.0784, 0.216, 0.5055]], "relaxed_in": "r²SCAN+rVV10", "starting_structure": "a calculated one from the Alexandria database"}, "ground_state": {"method": "r²SCAN+rVV10", "program": "dft", "energy_above_hull_meV_per_atom": 38, "band_gap_eV": 0.0, "band_gap_with_spin_orbit_eV": 0.18, "magnetic_order": "ferromagnetic", "kind_of_order_is_decided_in_this_method": false}, "notes_on_the_results": {"notes": ["By itself the majority spin has a gap of 4.55 eV, and the minority spin one of 0.62.", "The band edges were sought over the whole zone, but the least direct gap wasn't.", "HSE06's state is the lowest that the DFT code found in a search among other orbitals, spin states and valences, in the ground state's cell and magnetic order.", "It lies 16 meV per atom below the state that HSE06 reaches without a search, which has no gap.", "Atoms of O whose moments are alike in size in r²SCAN+rVV10, at about 0.17 μB, have from 0.05 to 0.32 μB in it.", "Its electrons have less symmetry than the structure, which wasn't relaxed in that state.", "A distortion would probably widen the gap.", "The search can miss a lower state, and doesn't try orders of the charges or orbitals that need a larger cell.", "The gap is from a k-mesh of 81 points, and changes by under 1% on one of 192.", "The structure was relaxed as a metal's, since r²SCAN+rVV10 leaves it no gap.", "The remaining notes are on the crystal's structure and ground state.", "Another structure of this formula, one built by analogy with a form of K₄UO₅, in space group P-1, lies 33 meV per atom below the crystal.", "The magnetic order is undecided, since the lowest states are too close to rank with confidence."]}, "run_times": {"this_property": ["HSE06 single point (10 atoms, 81 k-points, spin-polarised): 38 s on 16 vCPUs (Intel Xeon).", "HSE06 search for a lower state of the electrons (10 atoms, 81 k-points, spin-polarised): 10 min on 16 vCPUs (Intel Xeon).", "HSE06 single point with a search for the band edges (10 atoms, 81 k-points, spin-polarised): 56 s on 16 vCPUs (Intel Xeon).", "HSE06 single point with a search for the band edges, on a denser k-mesh (10 atoms, 192 k-points, spin-polarised): 1.7 min on 16 vCPUs (Intel Xeon).", "Together these used 3.6 vCPU-hours."]}}